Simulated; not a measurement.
{"formula": "Pt5Al3", "space_group": "Pbam", "property": "Seebeck coefficient against doping and temperature", "of": {"carriers": "holes"}, "method": {"name": "Boltzmann equation at a constant relaxation time, on HSE06's bands with spin–orbit coupling, as our own script fitted them to its levels and r²SCAN's", "program": "The DFT code and BoltzTraP2 26.3.1", "known_error": "In our tests on five undoped semimetals at 300 K, it had the wrong sign in two, and missed the measured coefficients by 8 to 79 μV/K, while it gave another, Fe₂VAl, a false gap of about 1 eV. In later tests with the DFT code on ScAs and WSi₂, whose bands overlap by over 1 eV, it had the right signs, and missed their small coefficients by up to 7 μV/K. Our only test on a doped crystal whose bands overlap by over 0.1 eV in r²SCAN was Cu₃SbSe₄, which is really a semiconductor, and there it missed measured coefficients by up to 370 μV/K."}, "notes": ["Each mass is that of one parabolic band with as many holes and the same conductivity or Seebeck coefficient. Those are of the holes alone, and count the undoped crystal's own among them. The Seebeck mass is null where no such band was found.", "The values without an axis are for grains of all orientations side by side.", "While one sign of carrier conducts, the coefficient depends on how the relaxation time changes with energy, and not on its length. The second set of values has scattering in proportion to the density of states, which in doped crystals missed measurements by more, nearly always falling short, and sometimes had the wrong sign. Among undoped semimetals it had the measured sign in CoSi, NbP, NbAs, TaAs and ScAs, but on r²SCAN's bands not in Fe₂VAl.", "Doping only moves the Fermi level in the static crystal's bands, which is crude at 10²¹ per cm³. Phonon drag and polarons are left out, and whether the crystal can be so doped or so heated isn't calculated."], "caution": "Some of these results are doubtful; see the notes after them.", "values": {"seebeck_coefficient_microvolt_per_K": null}, "structure": {"cell": {"a": 5.423, "b": 10.797, "c": 3.97}, "sites": [["Pt", "2a", 0, 0, 0], ["Pt", "4g", 0.0692, 0.2686, 0], ["Pt", "4h", 0.2076, 0.6073, 0.5], ["Al", "2c", 0, 0.5, 0], ["Al", "4h", 0.1834, 0.8606, 0.5]], "relaxed_in": "r²SCAN", "starting_structure": "a calculated one from the Materials Project"}, "ground_state": {"method": "r²SCAN", "program": "dft", "energy_above_hull_meV_per_atom": 0, "magnetic_order": "none"}, "notes_on_the_results": {"notes": ["The interpolation misses further points by about 18 meV, which is more than our check allows. So the figures are only a guide, and aren't counted as this crystal's values.", "The bands are r²SCAN's, corrected by a fit to HSE06's own levels at 50 k-points. Near the edges the fit misses a point that is left out of it by about 12 meV, on average.", "The bands have an overlap of 3.02 eV, against an overlap of 2.56 eV in r²SCAN with spin–orbit coupling. A narrow gap or an overlap can change much with the method, and these results with it. HSE06 was made self-consistent on a thin k-mesh, which can widen a narrow gap by about 0.05 eV.", "Within 0.3 eV of their top, the valence bands have maxima at a point near k = (0.5, 0.5, 0.12) (2 valleys). Here k is in the reciprocal axes of the conventional cell. Valleys with a barrier of under 15 meV between them count as one.", "BoltzTraP2 interpolated the bands from 759 k-points that symmetry leaves distinct, and misses further points in and around the overlap by about 18 meV.", "If the real crystal has a gap, even HSE06 may leave it too narrow or closed, since the structure was relaxed without one, which can move the bonds that set it.", "The undoped crystal's own electrons and holes change the coefficient by 10 μV/K or more up to 10²¹ per cm³ at 300 K, up to 10²¹ at 600 K and up to 10²¹ at 900 K, and the second set's often at heavier doping and lower temperature too. Those values, of which some even have their sign reversed, hang on the overlap, and on giving electrons and holes the same relaxation time.", "The undoped values hang on the overlap, and the coefficient above all on the assumption that electrons and holes have the same relaxation time. At 300, 600 and 900 K the two sets disagree even in its sign, so the bands alone don't settle it.", "No doping that was calculated gives the coefficient the carriers' own sign, so they have no power factor."]}, "run_times": {"this_property": ["r²SCAN+SOC single point with band energies, 17 runs (16 atoms, 216 k-points): from 30 s (bands at 8 k-points) to 53 s (bands at 63 k-points) on 16 vCPUs (AMD EPYC), summing to 13 min.", "Gaussian-process model of a hybrid's correction to the bands, 4 runs: 1 to 2 s each on 4 vCPUs, summing to 5 s.", "HSE06+SOC single point with band energies, 6 runs (16 atoms, 18 k-points, light settings): from 3.2 min (bands at 6 k-points) to 8.8 min (bands at 9 k-points) on 32 vCPUs, summing to 31 min.", "BoltzTraP2, band interpolation and Boltzmann transport (16 atoms, 24 bands, 759 irreducible k-points): 29 s on 4 vCPUs (AMD EPYC).", "BoltzTraP2, band interpolation and search for valleys (16 atoms, 24 bands, 759 irreducible k-points): 18 s on 4 vCPUs (AMD EPYC).", "Together these used 20 vCPU-hours."]}}